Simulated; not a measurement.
{"formula": "HfCo2Al5", "space_group": "I4/mmm", "property": "magnetic ground state among collinear orders", "method": {"name": "r²SCAN", "program": "dft", "known_error": "On metals of V to Ni other than oxides and halides in our tests, it told rightly whether a magnet has a net moment or is an antiferromagnet in 82 of 96, made strong magnets' net moments 14% too large on average, and gave moments to 13 of 22 that have no magnetic order. Its competing phases and elements may have used any of our builds. Put on one zero, their energies agreed within 0.13 meV per atom in nine of ten, but about one magnetic run in fifty ended in another state."}, "notes": ["The moments are spins alone, and a site's is that within a sphere whose radius is about 0.4 of its atom's shortest bond.", "The values with spin–orbit coupling rest on a further run, with no atom moved and the spins started along c. All the others leave it out.", "The polarisation is averaged over about 0.1 eV.", "Moments that are too large can reverse the polarisation's sign, as they do in iron.", "r²SCAN puts the magnetic metals Cr, Fe and Co too low in energy beside many of their compounds, so one that has been made can seem unstable, most of all where that element is among its competing phases.", "In our tests r²SCAN made most magnetic metals' net moments too large, a few by over half. A weak moment can be several times too large, and even a large one may not be real."], "caution": "Some of these results are doubtful; see the notes after them.", "values": {"magnetic_order": "ferromagnetic", "kind_of_order_is_decided_in_this_method": false, "net_moment_μB_per_formula_unit": 0.42, "magnetisation_T": 0.043, "site_moments_μB": {"Co": 0.26}, "spin_polarisation_at_fermi_level_percent": 21, "with_spin_orbit": {"sizes_of_spin_moments_μB": {"Co": 0.29}, "net_spin_moment_μB_per_formula_unit": 0.47}, "without_it_on_the_same_k_points": {"sizes_of_spin_moments_μB": {"Co": 0.29}, "net_spin_moment_μB_per_formula_unit": 0.47}, "list_of_orders": [{"order": "parallel spins", "energy_meV_per_magnetic_atom": 0}, {"order": "spins opposed in none of the Co–Co pairs at 2.80 Å and all at 7.01 Å", "energy_meV_per_magnetic_atom": 4.6}, {"order": "spins opposed in half of the Co–Co pairs at 2.80 Å and none at 7.01 Å", "energy_meV_per_magnetic_atom": 5.2}, {"order": "spins opposed in half of the Co–Co pairs at 2.80 Å and all at 7.01 Å", "energy_meV_per_magnetic_atom": 5.6}]}, "structure": {"cell": {"a": 3.943, "c": 14.549}, "sites": [["Hf", "2a", 0, 0, 0], ["Co", "4e", 0, 0, 0.2411], ["Al", "2b", 0, 0, 0.5], ["Al", "8g", 0, 0.5, 0.1501]], "relaxed_in": "r²SCAN", "starting_structure": "a calculated one, made by putting other elements into a structure from the Materials Project or the Crystallography Open Database and relaxing it with the learned potential PET-OMat"}, "ground_state": {"method": "r²SCAN", "program": "dft", "energy_above_hull_meV_per_atom": 14}, "notes_on_the_results": {"notes": ["By their coarse meshes of k-points, the list's energies can be several meV off.", "The magnetic order is undecided, since the lowest states are too close to rank with confidence. One of them has opposed spins and no net moment, and the values are for another. DFT often gives a metal weak moments that the real one lacks, so this one's may not be real.", "This is the lowest state found from nine collinear starts. The list's distances and energies, per Co, are from rougher runs with fewer k-points, on the structure relaxed from parallel spins. With the full k-points, and relaxed only where that promised a gain, the best other state lies 3.7 meV per Co higher. The list leaves out the state without moments, which lies at +8.1."]}}